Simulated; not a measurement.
{"formula": "Ca11Al14O32", "space_group": "C2", "property": "dielectric response", "method": {"name": "r²SCAN perturbation theory, at 0 K", "program": "dft", "known_error": "In our tests against measurements, in r²SCAN, electronic permittivities of main-group and closed-shell compounds were typically 4% too high (65 crystals), and static ones under 20 were 4% off (85, mostly measured at room temperature)."}, "notes": ["The indices and the reflectance, at normal incidence, hold well below the gap and above the vibrations, and the polarisability is by Clausius and Mossotti's relation. A single permittivity is a mean over directions, and the single index and the reflectance follow from the mean electronic permittivity. The principal indices are listed lowest first, and the birefringence is their spread.", "Tensors have x along a and y in the plane of a and b, and a Born tensor is that of the atom at its site's listed position, with a row for each direction of the field. An element's sites are numbered in the structure's order.", "The listed frequencies are harmonic, at Γ and transverse, with each degenerate set given once. Stability away from Γ wasn't calculated.", "The static permittivity is for a cell that keeps its shape, so it leaves out any part from a piezoelectric strain.", "The remaining notes are on the crystal's structure and ground state.", "The gap in r²SCAN is typically 20 to 30% too narrow, by our tests."], "structure": {"cell": {"a": 16.972, "b": 11.986, "c": 11.945, "beta": 134.74}, "sites": [["Ca", "2a", 0, 0, 0], ["Ca", "2a", 0, 0.4742, 0], ["Ca", "2b", 0, 0.7275, 0.5], ["Ca", "4c", 0.1124, 0.8637, 0.8609], ["Ca", "4c", 0.1338, 0.3558, 0.3882], ["Ca", "4c", 0.2477, 0.1111, 0.6321], ["Ca", "4c", 0.2499, 0.6098, 0.8871], ["Al", "2a", 0, 0.7359, 0], ["Al", "2b", 0, 0.9886, 0.5], ["Al", "4c", 0.017, 0.5936, 0.2498], ["Al", "4c", 0.0176, 0.1269, 0.2868], ["Al", "4c", 0.1255, 0.3592, 0.8735], ["Al", "4c", 0.2263, 0.8772, 0.2124], ["Al", "4c", 0.2325, 0.8434, 0.7496], ["Al", "4c", 0.2492, 0.6098, 0.6251], ["O", "4c", 0.0325, 0.2602, 0.7382], ["O", "4c", 0.0434, 0.4652, 0.8492], ["O", "4c", 0.0556, 0.6449, 0.1548], ["O", "4c", 0.0622, 0.0582, 0.4525], ["O", "4c", 0.0644, 0.6787, 0.748], ["O", "4c", 0.0683, 0.0458, 0.8844], ["O", "4c", 0.0948, 0.8274, 0.034], ["O", "4c", 0.1008, 0.8968, 0.6555], ["O", "4c", 0.1475, 0.5534, 0.436], ["O", "4c", 0.1497, 0.1633, 0.3613], ["O", "4c", 0.1805, 0.4235, 0.2456], ["O", "4c", 0.1918, 0.0145, 0.2232], ["O", "4c", 0.1926, 0.7106, 0.6571], ["O", "4c", 0.2148, 0.4128, 0.8607], ["O", "4c", 0.2174, 0.3052, 0.0659], ["O", "4c", 0.2189, 0.2957, 0.6302]], "relaxed_in": "r²SCAN", "starting_structure": "a calculated one from the Materials Project"}, "values": {"static_permittivity": 6.11, "electronic_permittivity": 2.55, "ionic_permittivity": 3.56, "refractive_index": 1.6, "principal_refractive_indices": [1.591, 1.601, 1.601], "birefringence": 0.01, "reflectance_below_the_gap": 0.053, "electronic_polarisability_Å3_per_formula_unit": 70.3, "static_permittivity_tensor": [[5.84, 0, 0.17], [0, 6.23, 0], [0.17, 0, 6.26]], "electronic_permittivity_tensor": [[2.53, 0, 0.01], [0, 2.56, 0], [0.01, 0, 2.56]], "born_charges_e": [{"site": "Ca1", "mean": 2.22, "tensor": [[2.71, 0, 0.21], [0, 1.84, 0], [0.17, 0, 2.11]]}, {"site": "Ca2", "mean": 2.22, "tensor": [[2.12, 0, -0.14], [0, 1.85, 0], [-0.17, 0, 2.67]]}, {"site": "Ca3", "mean": 2.22, "tensor": [[2.12, 0, 0.16], [0, 1.81, 0], [0.22, 0, 2.74]]}, {"site": "Ca4", "mean": 2.23, "tensor": [[2.27, -0.25, -0.4], [-0.26, 2.21, 0.23], [-0.41, 0.18, 2.21]]}, {"site": "Ca5", "mean": 2.21, "tensor": [[1.84, 0.15, -0.07], [0.16, 2.54, -0.18], [-0.07, -0.2, 2.25]]}, {"site": "Ca6", "mean": 2.23, "tensor": [[2.06, -0.04, 0.34], [-0.07, 2.4, -0.11], [0.37, -0.09, 2.22]]}, {"site": "Ca7", "mean": 2.23, "tensor": [[2.08, -0.25, 0.23], [-0.23, 2.6, -0.21], [0.2, -0.27, 2.02]]}, {"site": "Al1", "mean": 2.45, "tensor": [[2.25, 0, -0.08], [0, 2.75, 0], [-0.01, 0, 2.35]]}, {"site": "Al2", "mean": 2.49, "tensor": [[2.67, 0, -0.1], [0, 2.44, 0], [-0.13, 0, 2.34]]}, {"site": "Al3", "mean": 2.39, "tensor": [[2.52, -0.24, 0.02], [-0.22, 2.36, 0.06], [-0.02, 0.02, 2.28]]}, {"site": "Al4", "mean": 2.4, "tensor": [[2.09, 0.16, 0.09], [0.07, 2.55, 0.06], [0.15, 0.02, 2.57]]}, {"site": "Al5", "mean": 2.45, "tensor": [[2.6, 0.14, 0.3], [0.06, 2.36, -0.01], [0.25, -0.08, 2.39]]}, {"site": "Al6", "mean": 2.4, "tensor": [[2.27, 0.22, -0.22], [0.13, 2.39, -0.21], [-0.2, -0.22, 2.53]]}, {"site": "Al7", "mean": 2.36, "tensor": [[2.55, 0.22, 0], [0.25, 2.33, 0.05], [0.05, -0.02, 2.2]]}, {"site": "Al8", "mean": 2.43, "tensor": [[2.45, -0.05, -0.17], [-0.04, 2.29, -0.04], [-0.18, 0, 2.56]]}, {"site": "O1", "mean": -1.75, "tensor": [[-1.48, -0.2, -0.38], [-0.17, -2.21, -0.26], [-0.42, -0.29, -1.56]]}, {"site": "O2", "mean": -1.83, "tensor": [[-1.83, 0.33, -0.06], [0.31, -2.08, 0.21], [-0.05, 0.25, -1.57]]}, {"site": "O3", "mean": -1.81, "tensor": [[-1.7, -0.14, 0.22], [-0.2, -1.77, 0.31], [0.22, 0.28, -1.97]]}, {"site": "O4", "mean": -1.79, "tensor": [[-1.95, -0.56, 0.14], [-0.57, -1.56, 0.26], [0.11, 0.22, -1.87]]}, {"site": "O5", "mean": -1.85, "tensor": [[-2.03, -0.26, 0.01], [-0.27, -1.85, 0.03], [0.02, 0.02, -1.68]]}, {"site": "O6", "mean": -1.87, "tensor": [[-1.67, 0.06, -0.04], [0.01, -1.88, 0.2], [-0.03, 0.19, -2.06]]}, {"site": "O7", "mean": -1.82, "tensor": [[-1.95, -0.31, -0.1], [-0.33, -1.75, -0.2], [-0.09, -0.13, -1.78]]}, {"site": "O8", "mean": -1.84, "tensor": [[-1.83, 0.15, -0.16], [0.2, -1.7, 0.3], [-0.21, 0.31, -1.99]]}, {"site": "O9", "mean": -1.81, "tensor": [[-1.5, 0.04, -0.16], [0.02, -1.65, -0.16], [-0.21, -0.13, -2.3]]}, {"site": "O10", "mean": -1.81, "tensor": [[-2.19, 0.1, -0.19], [0.14, -1.65, -0.01], [-0.16, -0.01, -1.59]]}, {"site": "O11", "mean": -1.83, "tensor": [[-1.99, 0.29, -0.03], [0.27, -1.81, 0.05], [-0.04, 0.04, -1.68]]}, {"site": "O12", "mean": -1.83, "tensor": [[-1.58, 0.07, 0.05], [0.09, -2.07, -0.3], [0.07, -0.36, -1.82]]}, {"site": "O13", "mean": -1.82, "tensor": [[-1.81, 0.38, 0.04], [0.3, -2.05, -0.16], [0.01, -0.17, -1.61]]}, {"site": "O14", "mean": -1.82, "tensor": [[-2.37, -0.13, 0.21], [-0.16, -1.63, 0.06], [0.16, 0.05, -1.47]]}, {"site": "O15", "mean": -1.82, "tensor": [[-1.59, -0.04, 0.08], [-0.02, -1.66, 0.19], [0.17, 0.13, -2.22]]}, {"site": "O16", "mean": -1.83, "tensor": [[-1.22, 0.2, 0.24], [0.2, -2.08, -0.16], [0.27, -0.16, -2.17]]}], "infrared_active_frequencies_cm-1": [87, 99, 99, 117, 117, 123, 125, 134, 135, 139, 142, 143, 149, 152, 153, 155, 158, 161, 166, 170, 172, 175, 175, 178, 179, 183, 185, 185, 187, 187, 194, 195, 200, 203, 205, 209, 214, 214, 216, 221, 221, 227, 232, 234, 236, 238, 241, 245, 249, 253, 254, 256, 259, 261, 263, 264, 265, 268, 271, 271, 275, 275, 279, 283, 284, 286, 290, 291, 292, 301, 304, 306, 308, 311, 313, 318, 322, 331, 335, 335, 338, 342, 344, 348, 348, 355, 363, 371, 374, 383, 384, 388, 392, 396, 398, 401, 402, 405, 411, 412, 413, 415, 422, 428, 430, 434, 439, 440, 446, 451, 453, 464, 498, 508, 513, 521, 533, 542, 565, 566, 576, 578, 579, 589, 590, 602, 602, 606, 613, 618, 624, 629, 633, 636, 649, 678, 766, 766, 780, 784, 805, 812, 812, 815, 823, 824, 831, 835, 840, 847, 847, 848, 855, 875, 878, 879, 888, 888, 892, 895, 898, 905, 915, 924, 925, 936, 974, 980], "permittivity_that_each_adds": [0.01, 0.0, 0.0, 0.0, 0.01, 0.0, 0.01, 0.01, 0.01, 0.0, 0.0, 0.0, 0.0, 0.0, 0.0, 0.01, 0.0, 0.04, 0.01, 0.08, 0.1, 0.06, 0.07, 0.04, 0.0, 0.04, 0.0, 0.01, 0.04, 0.03, 0.02, 0.01, 0.05, 0.02, 0.01, 0.01, 0.02, 0.02, 0.13, 0.07, 0.03, 0.07, 0.03, 0.03, 0.02, 0.07, 0.03, 0.01, 0.04, 0.05, 0.0, 0.02, 0.01, 0.02, 0.04, 0.01, 0.06, 0.02, 0.04, 0.03, 0.01, 0.05, 0.01, 0.0, 0.02, 0.01, 0.01, 0.01, 0.0, 0.0, 0.02, 0.04, 0.01, 0.0, 0.03, 0.0, 0.0, 0.05, 0.14, 0.0, 0.04, 0.11, 0.03, 0.03, 0.05, 0.0, 0.0, 0.01, 0.0, 0.0, 0.04, 0.01, 0.01, 0.03, 0.0, 0.03, 0.02, 0.0, 0.03, 0.01, 0.01, 0.01, 0.04, 0.03, 0.01, 0.0, 0.04, 0.01, 0.09, 0.04, 0.12, 0.05, 0.0, 0.0, 0.01, 0.0, 0.0, 0.0, 0.03, 0.03, 0.01, 0.03, 0.0, 0.0, 0.0, 0.02, 0.0, 0.0, 0.0, 0.0, 0.0, 0.0, 0.0, 0.0, 0.0, 0.0, 0.03, 0.01, 0.03, 0.04, 0.01, 0.02, 0.03, 0.01, 0.02, 0.03, 0.07, 0.0, 0.05, 0.0, 0.07, 0.0, 0.02, 0.0, 0.0, 0.0, 0.01, 0.0, 0.01, 0.0, 0.0, 0.0, 0.0, 0.0, 0.0, 0.01, 0.01, 0.0], "other_optical_frequencies_cm-1": [], "highest_polar_longitudinal_frequency_cm-1": 987}, "ground_state": {"method": "r²SCAN", "program": "dft", "energy_above_hull_meV_per_atom": 14, "magnetic_order": "none"}, "notes_on_the_results": {"notes": ["Of the 3.56 that the ions add to the mean permittivity, 0.14 comes from the vibration at 335 cm⁻¹ (kinetic energy 60% O, 20% Ca and 19% Al). The lowest vibration that adds 0.1 or more is at 172 cm⁻¹ (59% Ca, 28% O and 13% Al), and adds 0.10. The polar vibrations' mean frequency, weighted by what each adds and taken over inverse squares, is 273 cm⁻¹. That leaves out those under 161 cm⁻¹, which together add only 0.08.", "The lowest optical vibration's kinetic energy is 60% O, 21% Ca and 19% Al, and the highest one's 77% O and 23% Al."]}, "run_times": {"this_property": ["r²SCAN DFPT Γ-point phonons, permittivity and Born charges with their ground state (57 atoms, 16 k-points, further k-points of its own for the field's response): 6.4 min on 16 vCPUs (AMD EPYC)."]}}